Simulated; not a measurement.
{"formula": "Ca3TeO6", "space_group": "P2_1/c", "property": "band gap", "method": {"name": "HSE06, without phonons or spin–orbit coupling, but for the values that name the coupling", "program": "dft"}, "notes": ["The change that spin–orbit coupling makes to the gap is from HSE06 made self-consistent with it.", "Coordinates of k are in the reciprocal axes of the conventional cell."], "values": {"band_gap_eV": 5.45, "gap_type": "indirect", "valence_top_at": "zone-boundary point k = (0.5, 0, 0)", "conduction_bottom_at": "Γ", "least_direct_gap_eV": 5.75, "least_direct_gap_at": "Γ", "band_gap_with_spin_orbit_eV": 5.46, "least_direct_gap_with_spin_orbit_eV": 5.75}, "structure": {"cell": {"a": 5.565, "b": 5.812, "c": 9.742, "beta": 124.55}, "sites": [["Ca", "2a", 0, 0, 0], ["Ca", "4e", 0.2287, 0.055, 0.745], ["Te", "2d", 0.5, 0, 0.5], ["O", "4e", 0.1689, 0.1784, 0.4505], ["O", "4e", 0.2599, 0.7258, 0.43], ["O", "4e", 0.3885, 0.0542, 0.2753]], "relaxed_in": "r²SCAN", "starting_structure": "a calculated one from the Materials Project"}, "ground_state": {"method": "r²SCAN", "program": "dft", "energy_above_hull_meV_per_atom": 0, "band_gap_eV": 4.35, "band_gap_with_spin_orbit_eV": 4.35, "magnetic_order": "none"}, "notes_on_the_results": {"on_the_method": {"known_error": "In our tests on crystals other than halides to which it gave 4 to 6 eV, HSE06 missed 14 measured band gaps by 0.4 eV on average, nearly always too narrow, and 28 edges of absorption by as much, either way."}}, "run_times": {"this_property": ["HSE06 single point with band energies, 2 runs (20 atoms): 46 s (18 k-points, bands at 1 k-point) and 72 s (24 k-points, bands at 5 k-points) on 16 vCPUs.", "HSE06+SOC single point with band energies (20 atoms, 18 k-points, bands at 1 k-point): 2.1 min on 32 vCPUs (AMD EPYC).", "Together these used 99 vCPU-minutes."]}}